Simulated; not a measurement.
{"material": "amorphous SiO₂/largely crystalline HfO₂ with an oxide layer of 75% Sr and 25% Ho", "family": "dipole layers between amorphous silica and largely crystalline hafnia", "design": {"dopant": "Sr", "codopant": "Ho", "share": 25}, "added_cations_1e14_per_cm2": {"Ho": 1.81, "Sr": 5.44}, "method": "Learned potentials made this structure. NEP89 quenched the two films, and PET-MAD relaxed them, and then, with every mass set to 25 u, melted the middle of the stack at 5000 K, held it at 3200 K for 4.5 ps, cooled it to 1400 K in 9 ps and then to 100 K, and relaxed it. r²SCAN in our DFT code at 500 eV (PAW, Γ point, dipole correction) then relaxed it for up to 12 steps, towards 0.12 eV/Å. Atoms tagged 0 stayed where the potentials put them, and those tagged 2 moved as one body. The undoped stacks' and crystalline oxides' values were calculated beforehand in our DFT code, with the same PAW files. A threshold shift is the vacuum step of a blank, which is the same stack with a layer of HfO₂, less this stack's. The learned potential is poor for open 4f shells, so it melted Y in place of Ho, and only the DFT relaxation tells the two apart. There Ho is trivalent, with its 4f electrons held in the core, so their levels are left out of the gap.", "check_against_measurements": "This method missed its check: for six elements, differences between mean shifts were 0.32 V off, where 0.25 was allowed and predicting no change gives 0.44. That supports a large change's direction, and not its size. The other quantities are unchecked. No measured shift was compared for Ho. Measured with Sr alone, in other stacks: the most negative of five caps of unknown dose (Kirsch et al., Applied Physics Letters, 2008), whose shifts were 0.25 to 0.6 V in size (Sivasubramani et al., VLSI Symposium 2007).", "limits": "There is no silicon channel, gate metal or fixed charge, and the layer was put at the interface by hand. The potentials have no explicit long-range electrostatics. PET-MAD's energies favour large dipoles more than r²SCAN's do, so it probably exaggerates differences between layers. The slab's free faces can set its gap. The melt's height is fixed by an assumed volume for each oxide, which the added thickness mostly repeats.", "note": "This is one small glass. Its step scatters from glass to glass by 0.6 to 1.2 V, depending on the layer, so only the mean of many is a prediction. A state's shares are as our DFT code divides it among the atoms, and another division would give other shares.", "caution": "Some of these results are doubtful; see the notes after them.", "zero_of_the_shifts": "The blank only adds HfO₂ to HfO₂, which should shift nothing, yet its vacuum step lies 0.26 ± 0.05 V from that of the stack with no layer, for an unknown cause. So the zero of these shifts is unsure by about that much, and those from the blank were mostly more negative than the measured ones.", "threshold_shift_of_all_cells_V": {"mean": -0.954, "standard_error": 0.081, "cells": 128, "mean_from_the_stack_with_no_layer": -0.689}, "r2SCAN": {"vacuum_step_hafnia_less_silica_eV": 0.76, "slab_gap_eV": 3.072, "highest_filled_state_shares": {"O": 0.95, "Si": 0.0, "Hf": 0.05, "Sr": 0.0, "Ho": 0.0}, "lowest_empty_state_shares": {"O": 0.64, "Si": 0.17, "Hf": 0.05, "Sr": 0.13, "Ho": 0.02}, "threshold_shift_V": -2.405, "largest_force_left_eV_per_angstrom": 0.302, "dopants": {"Ho": {"effective_coordination_number": 4.88, "oxygen_bond_angstrom": 2.234, "share_of_its_oxygens_on_Si": 0.44, "share_of_its_oxygens_on_Hf": 0.56}, "Sr": {"effective_coordination_number": 5.3, "oxygen_bond_angstrom": 2.539, "share_of_its_oxygens_on_Si": 0.5, "share_of_its_oxygens_on_Hf": 0.5}}, "Si_O_Si_bridges": 44, "oxygens_on_one_Si": 8, "O_O_bonds": 0}, "structure_from_the_learned_potentials": {"cell_angstrom": [10.5, 10.5, 29.0], "elements": "O Si Si O O Si Si O O Si O O Si O O O O O Si O O O O O O O O O Si O O Si O O O Si Si O O O Si O O O Si O O Si O O Si Si Si O Si O O O O Si O O Si Si Si O Si Si O O O O O O Hf O Hf Hf O O O O Hf Hf O Hf O O O O O O Hf Hf O O Hf Hf O O Hf O O Hf Hf O O O O Hf Hf O O Hf O O Hf O O O O O Hf O O Hf O Hf O Hf O O O O Hf O O O Hf O O O O Hf Sr Sr O O O O Sr Sr Sr O O O Sr O O Ho Ho", "tags": "01110100000101101000111101010101000000001111011110100011100101011101100111221122212122111222121122112212222111121121112212121211122222121122112111111111111111111", "positions_angstrom": [[0.079, 10.281, 7.645], [5.08, 2.656, 13.964], [7.852, 5.443, 11.096], [1.199, 3.746, 9.831], [1.404, 2.57, 7.441], [6.805, 3.84, 8.923], [5.028, 10.358, 7.009], [2.867, 2.865, 5.331], [10.083, 4.404, 7.664], [9.795, 4.608, 6.053], [2.537, 8.238, 8.413], [5.594, 3.135, 9.728], [1.362, 2.436, 5.819], [10.031, 7.503, 12.547], [6.212, 0.734, 10.774], [9.0, 10.304, 5.486], [8.533, 6.748, 10.339], [5.268, 10.115, 8.588], [1.043, 3.939, 8.241], [8.203, 4.44, 5.702], [8.667, 9.055, 8.87], [6.234, 5.844, 11.126], [8.221, 1.029, 12.635], [0.593, 8.651, 10.26], [4.459, 1.349, 6.706], [10.336, 10.077, 12.265], [0.972, 0.906, 5.429], [4.619, 9.136, 11.163], [0.024, 10.211, 6.007], [10.383, 5.017, 11.628], [4.045, 9.175, 6.476], [5.272, 2.095, 10.898], [6.815, 3.069, 7.485], [0.403, 8.743, 5.486], [2.076, 5.134, 7.846], [9.358, 0.05, 8.697], [3.682, 5.298, 8.068], [0.218, 3.483, 5.292], [10.279, 6.094, 5.603], [7.656, 1.917, 5.366], [5.752, 6.31, 9.621], [1.899, 8.654, 12.705], [8.292, 5.443, 12.681], [3.48, 2.482, 14.089], [0.621, 7.326, 6.226], [6.473, 5.382, 8.509], [3.409, 6.141, 14.466], [4.912, 10.329, 10.17], [6.364, 7.819, 9.488], [2.228, 7.192, 6.016], [0.529, 8.622, 11.911], [4.264, 2.882, 6.177], [7.805, 0.562, 6.231], [8.265, 0.832, 7.776], [8.937, 0.108, 11.577], [3.914, 1.181, 10.538], [7.952, 4.106, 10.118], [6.435, 10.212, 6.227], [4.238, 3.925, 7.434], [9.886, 5.901, 12.909], [4.31, 6.599, 7.314], [1.536, 6.37, 10.107], [3.308, 7.849, 7.024], [1.337, 4.947, 10.939], [1.178, 7.635, 9.114], [9.459, 0.737, 10.148], [7.058, 3.302, 5.914], [7.895, 8.208, 9.98], [2.409, 4.795, 12.102], [5.545, 3.432, 5.297], [0.199, 7.421, 7.811], [5.37, 2.794, 12.323], [9.638, 7.144, 20.072], [1.683, 3.435, 19.502], [4.191, 3.737, 22.182], [0.309, 3.74, 23.656], [5.492, 9.094, 19.428], [4.386, 7.421, 15.644], [5.606, 5.492, 21.699], [3.077, 5.486, 21.894], [2.751, 0.235, 23.704], [7.334, 2.515, 19.021], [6.855, 1.986, 23.282], [0.642, 5.376, 19.598], [8.328, 5.487, 21.894], [6.856, 8.985, 23.282], [0.318, 2.646, 14.327], [1.459, 0.208, 18.941], [9.204, 0.878, 15.703], [8.0, 7.235, 23.706], [5.56, 3.74, 23.654], [5.604, 1.99, 21.697], [3.239, 3.768, 18.143], [1.606, 8.984, 23.284], [2.109, 5.461, 18.24], [4.578, 8.984, 14.533], [1.606, 5.486, 23.284], [4.192, 7.237, 22.183], [9.895, 5.481, 18.042], [10.04, 2.223, 17.867], [1.605, 1.986, 23.282], [0.31, 0.239, 23.655], [9.866, 8.583, 17.776], [9.443, 3.737, 22.182], [9.442, 7.238, 22.182], [0.309, 7.241, 23.658], [0.355, 1.99, 21.698], [9.63, 0.21, 20.054], [4.419, 0.245, 20.12], [8.557, 7.108, 18.445], [3.263, 7.074, 18.413], [3.078, 8.986, 21.894], [7.919, 3.626, 16.286], [6.196, 4.904, 16.415], [8.001, 0.235, 23.705], [2.031, 3.161, 16.516], [0.6, 1.715, 16.043], [9.706, 3.771, 20.04], [2.75, 7.233, 23.707], [3.077, 1.988, 21.893], [6.288, 6.65, 15.643], [8.327, 8.987, 21.894], [0.49, 1.849, 19.624], [2.752, 3.736, 23.708], [4.646, 2.448, 17.583], [9.441, 0.237, 22.181], [1.632, 7.496, 19.554], [5.472, 1.918, 19.415], [4.42, 5.41, 17.335], [4.191, 0.237, 22.181], [5.559, 0.241, 23.655], [0.357, 5.491, 21.7], [8.328, 1.988, 21.892], [5.559, 7.24, 23.657], [0.422, 9.088, 19.523], [0.356, 8.99, 21.698], [4.298, 3.53, 19.919], [7.348, 8.5, 19.064], [6.856, 5.486, 23.284], [5.606, 8.99, 21.699], [4.375, 7.444, 20.03], [7.321, 5.466, 18.118], [8.002, 3.736, 23.706], [8.6, 3.787, 18.217], [8.284, 0.244, 17.928], [6.221, 9.889, 13.088], [4.737, 8.392, 17.631], [2.576, 7.76, 16.627], [1.686, 0.195, 15.46], [5.98, 0.226, 18.231], [2.052, 0.762, 13.067], [3.662, 7.013, 12.22], [4.201, 0.308, 16.416], [8.004, 9.22, 11.303], [5.975, 1.388, 14.486], [5.677, 3.958, 14.686], [0.75, 8.354, 15.426], [4.179, 5.793, 9.592], [0.159, 5.67, 14.271], [2.072, 4.354, 14.451], [8.301, 2.3, 14.5]]}, "structure_after_r2SCAN": {"cell_angstrom": [10.5, 10.5, 29.0], "elements": "O Si Si O O Si Si O O Si O O Si O O O O O Si O O O O O O O O O Si O O Si O O O Si Si O O O Si O O O Si O O Si O O Si Si Si O Si O O O O Si O O Si Si Si O Si Si O O O O O O Hf O Hf Hf O O O O Hf Hf O Hf O O O O O O Hf Hf O O Hf Hf O O Hf O O Hf Hf O O O O Hf Hf O O Hf O O Hf O O O O O Hf O O Hf O Hf O Hf O O O O Hf O O O Hf O O O O Hf Sr Sr O O O O Sr Sr Sr O O O Sr O O Ho Ho", "tags": "01110100000101101000111101010101000000001111011110100011100101011101100111221122212122111222121122112212222111121121112212121211122222121122112111111111111111111", "positions_angstrom": [[0.079, 10.281, 7.645], [4.939, 2.548, 13.83], [7.87, 5.42, 11.066], [1.168, 3.726, 9.815], [1.404, 2.57, 7.441], [6.816, 3.844, 8.912], [5.028, 10.358, 7.009], [2.867, 2.865, 5.331], [10.083, 4.404, 7.664], [9.795, 4.608, 6.053], [2.537, 8.238, 8.413], [5.596, 3.141, 9.684], [1.362, 2.436, 5.819], [9.911, 7.486, 12.522], [6.262, 0.732, 10.716], [9.0, 10.304, 5.486], [8.528, 6.723, 10.285], [5.268, 10.115, 8.588], [1.043, 3.939, 8.241], [8.203, 4.44, 5.702], [8.646, 9.055, 8.815], [6.252, 5.817, 11.088], [8.229, 0.989, 12.566], [0.526, 8.61, 10.22], [4.459, 1.349, 6.706], [10.391, 10.013, 12.26], [0.972, 0.906, 5.429], [4.595, 9.184, 11.19], [0.024, 10.211, 6.007], [10.353, 5.037, 11.57], [4.045, 9.175, 6.476], [5.322, 2.094, 10.861], [6.815, 3.069, 7.485], [0.403, 8.743, 5.486], [2.076, 5.134, 7.846], [9.358, 0.05, 8.697], [3.682, 5.298, 8.068], [0.218, 3.483, 5.292], [10.279, 6.094, 5.603], [7.656, 1.917, 5.366], [5.776, 6.305, 9.593], [1.873, 8.364, 12.584], [8.277, 5.389, 12.652], [3.328, 2.473, 13.748], [0.621, 7.326, 6.226], [6.491, 5.384, 8.474], [3.407, 5.982, 14.348], [4.944, 10.342, 10.17], [6.362, 7.823, 9.489], [2.228, 7.192, 6.016], [0.479, 8.534, 11.873], [4.264, 2.882, 6.177], [7.805, 0.562, 6.231], [8.265, 0.832, 7.776], [9.017, 0.073, 11.567], [3.959, 1.188, 10.513], [7.973, 4.087, 10.084], [6.435, 10.212, 6.227], [4.238, 3.925, 7.434], [9.861, 5.879, 12.883], [4.31, 6.599, 7.314], [1.535, 6.343, 10.056], [3.308, 7.849, 7.024], [1.313, 4.937, 10.906], [1.176, 7.623, 9.107], [9.51, 0.717, 10.137], [7.058, 3.302, 5.914], [7.913, 8.198, 9.945], [2.394, 4.771, 12.033], [5.545, 3.432, 5.297], [0.199, 7.421, 7.811], [5.455, 2.821, 12.256], [9.681, 7.014, 19.777], [1.74, 3.295, 19.235], [4.241, 3.595, 21.889], [0.36, 3.598, 23.364], [5.556, 8.949, 19.182], [4.366, 7.328, 15.439], [5.657, 5.35, 21.406], [3.127, 5.345, 21.601], [2.801, 0.094, 23.412], [7.392, 2.378, 18.735], [6.905, 1.844, 22.99], [0.678, 5.243, 19.321], [8.378, 5.346, 21.602], [6.906, 8.844, 22.99], [0.166, 2.754, 14.282], [1.504, 0.074, 18.618], [9.258, 0.741, 15.424], [8.05, 7.094, 23.413], [5.61, 3.598, 23.361], [5.654, 1.848, 21.404], [3.306, 3.65, 17.922], [1.656, 8.843, 22.991], [2.141, 5.331, 17.967], [4.441, 8.822, 14.191], [1.656, 5.344, 22.992], [4.243, 7.095, 21.891], [9.944, 5.349, 17.751], [10.09, 2.099, 17.572], [1.656, 1.844, 22.99], [0.36, 0.098, 23.363], [9.916, 8.462, 17.488], [9.493, 3.595, 21.89], [9.492, 7.097, 21.89], [0.359, 7.1, 23.366], [0.405, 1.849, 21.406], [9.693, 0.077, 19.755], [4.448, 0.103, 19.811], [8.617, 6.981, 18.158], [3.288, 6.945, 18.173], [3.128, 8.844, 21.602], [7.919, 3.546, 16.021], [6.225, 4.847, 16.205], [8.051, 0.094, 23.412], [2.098, 2.992, 16.282], [0.653, 1.588, 15.8], [9.757, 3.626, 19.738], [2.801, 7.092, 23.414], [3.127, 1.847, 21.6], [6.292, 6.582, 15.362], [8.378, 8.846, 21.601], [0.542, 1.717, 19.343], [2.802, 3.594, 23.415], [4.667, 2.291, 17.364], [9.492, 0.096, 21.888], [1.666, 7.358, 19.305], [5.535, 1.784, 19.169], [4.469, 5.321, 17.128], [4.241, 0.096, 21.889], [5.609, 0.099, 23.362], [0.407, 5.35, 21.407], [8.378, 1.846, 21.6], [5.609, 7.098, 23.365], [0.474, 8.962, 19.251], [0.406, 8.848, 21.406], [4.371, 3.418, 19.657], [7.406, 8.367, 18.763], [6.906, 5.344, 22.991], [5.656, 8.848, 21.407], [4.433, 7.306, 19.748], [7.367, 5.345, 17.875], [8.052, 3.594, 23.414], [8.643, 3.664, 17.947], [8.337, 0.112, 17.652], [6.364, 9.741, 13.112], [4.772, 8.285, 17.366], [2.581, 7.691, 16.418], [1.747, 0.063, 15.21], [6.058, 0.091, 17.985], [2.81, 0.106, 13.022], [3.726, 6.864, 12.164], [4.136, 0.157, 16.388], [8.063, 9.197, 11.258], [5.584, 1.125, 14.288], [5.539, 3.78, 14.649], [0.699, 8.26, 15.275], [4.202, 5.785, 9.576], [0.165, 5.669, 14.218], [2.037, 4.232, 14.318], [8.509, 2.316, 14.315]]}, "notes_on_the_results": {"known_limit": "Where our DFT code holds a lanthanide's 4f shell in the core, it uses pslibrary's PAW files with an added f projector. That projector was set by agreement with VASP, so a repeat in VASP isn't wholly independent. "}, "run_times": ["melt and quench of 2 cells with the learned potential PET-MAD, 64 runs (161 atoms): 2,515 to 6,656 s each on 4 vCPUs (AMD EPYC, Intel Xeon).", "r²SCAN relaxation in our DFT code, 128 runs (161 atoms): 128 to 1,848 s each on 16 vCPUs (AMD EPYC, Intel Xeon).", "HSE06 single point in our DFT code, 4 runs (161 atoms): 502 to 836 s each on 16 vCPUs (AMD EPYC, Intel Xeon)."]}